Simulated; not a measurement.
{"formula": "C2H4N2O2", "space_group": "P2_1/c", "property": "spin–orbit splittings at the band edges", "method": {"name": "r²SCAN with spin–orbit coupling", "program": "dft", "known_error": "In our tests on 11 semiconductors with no atom heavier than tellurium, r²SCAN's split-off energies were typically 5% under the measured ones (in Carrier and Wei, arXiv:cond-mat/0403409), while its gaps are usually too narrow, and its spin splittings have had only one test against measurement (Sakano et al., arXiv:1205.3005)."}, "notes": ["The bands, and so the gap, were made self-consistent with spin–orbit coupling, with no atom moved.", "The crystal has an inversion, which with time reversal keeps every level twofold, so no band's spins are split.", "Coordinates of k are in the reciprocal axes of the conventional cell.", "The remaining notes are on the crystal's structure and ground state.", "In a crystal of molecules, the gap in r²SCAN+rVV10 was typically 35 to 45% narrower than by G₀W₀ in our tests."], "caution": "The crystal's structure or ground state is in some doubt; see the notes after the results.", "structure": {"cell": {"a": 5.34, "b": 10.108, "c": 6.508, "beta": 96.14}, "sites": [["C", "4e", 0.1264, 0.1691, 0.1021], ["C", "4e", 0.3215, 0.0906, 0.1897], ["H", "4e", -0.038, 0.1179, 0.0289], ["H", "4e", 0.0425, 0.657, 0.9805], ["H", "4e", 0.2574, 0.1447, 0.6582], ["H", "4e", 0.3125, -0.0158, 0.189], ["O", "4e", 0.2914, 0.5618, 0.1391], ["O", "4e", 0.4268, 0.7363, 0.6945], ["N", "4e", 0.1115, 0.2016, 0.5974], ["N", "4e", 0.4602, 0.6414, 0.2122]], "relaxed_in": "r²SCAN+rVV10", "starting_structure": "a measured one from the Crystallography Open Database"}, "values": {"r²SCAN_gap_without_the_coupling_eV": 2.44, "r²SCAN_gap_with_the_coupling_eV": 2.44, "valence_top_at": "near k = (0.08, 0, 0.08)", "conduction_bottom_at": "zone-boundary point k = (0.5, 0, 0)", "valence_spin_splitting_meV": 0, "valence_spin_splitting_coefficient_α_eV_Å": 0, "conduction_spin_splitting_meV": 0, "conduction_spin_splitting_coefficient_α_eV_Å": 0}, "ground_state": {"method": "r²SCAN+rVV10", "program": "dft", "energy_above_hull_meV_per_atom": 459, "magnetic_order": "none"}, "notes_on_the_results": {"notes": ["Without the coupling, neither edge is a threefold level that lies clear of the other bands, so no split-off energy is given.", "The remaining notes are on the crystal's structure and ground state.", "Its volume ends 10% smaller than in the measured structure from which it began. The calculation leaves out thermal and zero-point expansion.", "Another structure of this formula, a measured one (COD 2311095) in space group P2_1/c too, made of separate C₂H₄O₂N₂ molecules whose atoms are bonded differently, lies 227 meV per atom below the crystal."]}, "run_times": {"this_property": ["r²SCAN single point (40 atoms, 36 k-points): 15 s on 4 vCPUs (Intel Xeon).", "r²SCAN single point (40 atoms, 120 k-points): 11 s on 16 vCPUs (Intel Xeon).", "r²SCAN single point with band energies, 3 runs (40 atoms, 36 k-points): from 6 s (bands at 32 k-points) to 22 s (bands at 93 k-points) on 16 vCPUs (Intel Xeon), summing to 43 s.", "r²SCAN+SOC single point with band energies (40 atoms, 36 k-points, with a search for the band edges over many further k-points): 31 s on 16 vCPUs (Intel Xeon).", "Together these used 24 vCPU-minutes."]}}